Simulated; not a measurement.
{"formula": "Ni2P2O7", "space_group": "P2_1/c", "property": "phonon spectrum", "method": {"name": "harmonic phonons by finite displacements in r²SCAN+U", "program": "The DFT code for the forces and phonopy 4.13 for the interpolation, with our own scripts for the force constants and sums", "known_error": "In our tests of r²SCAN on magnetic insulators, mostly with a U, the highest optical frequency at Γ, without any longitudinal shift, was typically 1% from the measured one and at worst 35% (17 crystals), and the entropy, which lacks the spins' part, up to 22% too low (4)."}, "notes": ["The force constants are from frozen waves at 8 distinct wavevectors, on a superlattice that is at least 13 Å across.", "Its magnetic state has less symmetry than its space group, as has any distortion that comes with it, which can split modes, and where it makes two kinds of one named point, the softer is listed.", "The LO–TO splitting is from Born charges and ε∞ found by perturbation theory with PBEsol+U, on the crystal as relaxed in PBEsol+U, with a U of 6.2 eV on Ni, so the longitudinal modes and the highest frequency are less sure than the rest.", "The optical frequencies at Γ are without the shift of the longitudinal modes.", "The sums over the modes are given whether or not the crystal survives to each temperature, and leave out anharmonicity, thermal expansion and the spins' part.", "The forces are those of its calculated ferrimagnetic order at 0 K.", "An instability between the calculated wavevectors could be missed, as could a weak one to a uniform strain.", "The Debye temperature is that of a Debye spectrum with the same mean frequency, and can lie far from the usual one, which rests on the sound waves.", "The dispersion's lines are in the reciprocal axes of the conventional cell, and run from Γ up to the wave that doubles the primitive cell. A point with * is interpolated, which is least sure for the lowest branches, and can make a real mode imaginary. At ζ = 0 the longitudinal modes have their shift for that direction. The moments make some equivalent directions unlike. Each line is only one of those, and its indices don't say which. Only the lowest and the highest modes are listed, and … stands for the rest.", "Wavevectors q are in the reciprocal axes of the conventional cell.", "The remaining notes are on the crystal's structure and ground state.", "In our tests on oxides of divalent Mn or Ni, the gap in r²SCAN with a U was mostly too narrow, by up to 1.8 eV.", "r²SCAN+U can choose the wrong magnetic order, or give one to a crystal that really has none."], "caution": "The crystal's structure or ground state is in some doubt; see the notes after the results.", "values": {"has_imaginary_modes": false, "highest_frequency_cm-1": 1240, "optical_frequencies_at_gamma_cm-1": [76, 106, 111, 111, 116, 124, 132, 133, 144, 146, 150, 154, 157, 159, 164, 166, 167, 175, 177, 180, 183, 187, 190, 192, 199, 201, 207, 209, 212, 223, 225, 229, 231, 236, 236, 240, 243, 243, 249, 254, 258, 260, 270, 274, 280, 287, 292, 295, 300, 306, 309, 313, 315, 330, 340, 349, 355, 356, 360, 372, 375, 398, 411, 413, 419, 421, 425, 425, 426, 447, 449, 465, 467, 492, 495, 495, 500, 515, 522, 524, 529, 534, 546, 556, 558, 561, 562, 566, 573, 575, 579, 585, 593, 601, 605, 610, 624, 733, 738, 740, 749, 942, 946, 953, 956, 1031, 1033, 1038, 1043, 1048, 1052, 1057, 1058, 1060, 1062, 1066, 1077, 1077, 1085, 1086, 1087, 1105, 1107, 1141, 1152, 1174, 1179, 1200, 1231], "highest_longitudinal_frequency_at_gamma_cm-1": 1240, "frequencies_at_zone_boundary_cm-1": {"q = (0, 1/2, 0)": [65, 65, 91, 91, 95, 95, 117, 117, 127, 127, 139, 139, 142, 142, 146, 146, 162, 162, 168, 168, 174, 174, 180, 180, 186, 186, 195, 195, 210, 211, 212, 212, 219, 219, 227, 227, 236, 236, 248, 248, 252, 252, 265, 266, 269, 269, 274, 274, 281, 281, 284, 284, 307, 307, 321, 321, 344, 344, 354, 354, 366, 366, 375, 375, 406, 406, 417, 417, 418, 418, 425, 425, 452, 452, 464, 464, 494, 494, 498, 498, 518, 518, 529, 529, 538, 538, 559, 559, 563, 563, 570, 570, 579, 579, 585, 585, 612, 612, 619, 619, 739, 739, 745, 745, 947, 947, 952, 952, 1032, 1033, 1040, 1040, 1050, 1050, 1059, 1059, 1071, 1072, 1076, 1076, 1079, 1079, 1090, 1090, 1114, 1115, 1133, 1133, 1198, 1198, 1239, 1239], "q = (0, 0, 1/2)": [74, 74, 79, 79, 107, 107, 112, 112, 127, 127, 140, 140, 144, 144, 154, 154, 163, 163, 169, 169, 172, 172, 181, 181, 184, 184, 197, 197, 206, 207, 212, 212, 223, 223, 224, 225, 232, 233, 242, 242, 246, 247, 260, 260, 266, 266, 273, 273, 289, 289, 300, 300, 310, 310, 315, 315, 341, 341, 357, 357, 359, 359, 369, 370, 407, 407, 416, 417, 422, 422, 426, 426, 451, 451, 463, 464, 496, 496, 499, 499, 518, 518, 531, 531, 551, 551, 558, 558, 564, 564, 574, 574, 583, 584, 588, 588, 605, 605, 617, 617, 734, 734, 744, 745, 944, 944, 966, 966, 1032, 1032, 1042, 1043, 1048, 1048, 1056, 1056, 1068, 1068, 1076, 1076, 1081, 1081, 1105, 1106, 1123, 1123, 1160, 1160, 1175, 1175, 1215, 1215], "q = (1/2, 0, 1/2)": [82, 82, 94, 94, 108, 108, 112, 112, 115, 115, 134, 134, 142, 142, 153, 153, 161, 161, 166, 166, 178, 178, 180, 180, 189, 189, 192, 193, 196, 196, 212, 212, 214, 215, 224, 224, 233, 233, 248, 248, 250, 250, 255, 255, 260, 260, 284, 284, 287, 287, 289, 289, 308, 308, 327, 327, 342, 342, 353, 353, 364, 364, 370, 370, 412, 412, 414, 414, 420, 420, 429, 429, 454, 454, 464, 464, 492, 492, 495, 495, 515, 515, 522, 522, 547, 547, 553, 553, 568, 568, 570, 570, 587, 587, 593, 593, 601, 601, 615, 615, 737, 737, 744, 744, 952, 952, 977, 977, 1027, 1027, 1037, 1037, 1051, 1051, 1055, 1055, 1064, 1064, 1069, 1069, 1084, 1084, 1091, 1092, 1117, 1118, 1149, 1149, 1190, 1190, 1230, 1230], "q = (1/2, 1/2, 1/2)": [91, 91, 99, 100, 106, 107, 116, 116, 120, 120, 128, 128, 133, 133, 158, 159, 164, 164, 171, 171, 175, 175, 181, 181, 187, 187, 192, 192, 198, 198, 211, 211, 218, 218, 227, 227, 235, 235, 244, 244, 254, 254, 262, 263, 265, 265, 276, 276, 277, 277, 289, 289, 299, 299, 323, 323, 345, 345, 352, 352, 367, 367, 370, 370, 412, 412, 415, 415, 421, 421, 426, 426, 453, 453, 462, 462, 492, 493, 495, 495, 516, 516, 518, 518, 546, 546, 554, 554, 573, 573, 579, 579, 582, 582, 587, 587, 610, 610, 613, 613, 739, 739, 743, 743, 959, 959, 968, 968, 1026, 1027, 1034, 1034, 1048, 1048, 1060, 1060, 1066, 1066, 1071, 1071, 1084, 1084, 1088, 1088, 1122, 1122, 1135, 1136, 1213, 1213, 1217, 1217], "q = (1/2, 0, 0)": [91, 96, 97, 107, 109, 115, 118, 124, 124, 127, 129, 131, 132, 141, 150, 155, 156, 159, 166, 167, 174, 174, 174, 176, 186, 192, 197, 198, 199, 202, 208, 212, 213, 216, 225, 232, 232, 236, 241, 244, 246, 246, 249, 261, 262, 262, 270, 274, 280, 280, 285, 301, 308, 315, 326, 329, 333, 349, 351, 357, 357, 370, 376, 377, 404, 405, 407, 419, 419, 427, 436, 440, 447, 454, 460, 463, 493, 494, 495, 498, 517, 520, 520, 522, 537, 540, 542, 552, 565, 567, 568, 575, 577, 591, 602, 605, 608, 617, 617, 618, 731, 736, 742, 749, 954, 963, 976, 978, 1025, 1027, 1034, 1042, 1047, 1047, 1058, 1062, 1067, 1068, 1069, 1076, 1077, 1082, 1094, 1094, 1104, 1122, 1124, 1181, 1181, 1186, 1218, 1233], "q = (1/2, 1/2, 0)": [92, 92, 100, 100, 114, 114, 123, 123, 131, 131, 140, 140, 149, 150, 153, 153, 157, 157, 159, 159, 175, 175, 178, 178, 187, 187, 194, 194, 199, 199, 215, 215, 217, 218, 225, 225, 230, 230, 238, 238, 244, 244, 257, 257, 265, 265, 272, 272, 287, 287, 290, 290, 308, 308, 321, 321, 342, 342, 354, 354, 367, 367, 373, 373, 405, 405, 415, 415, 422, 422, 437, 437, 447, 447, 463, 463, 490, 490, 499, 499, 516, 516, 520, 520, 539, 539, 546, 546, 568, 569, 574, 574, 588, 588, 605, 605, 609, 609, 618, 618, 731, 731, 747, 747, 958, 959, 971, 971, 1023, 1024, 1038, 1038, 1048, 1048, 1062, 1062, 1065, 1065, 1071, 1071, 1079, 1079, 1093, 1093, 1112, 1112, 1144, 1144, 1210, 1210, 1218, 1218], "q = (0, 1/2, 1/2)": [94, 94, 94, 94, 107, 107, 108, 108, 127, 127, 130, 130, 147, 147, 153, 153, 161, 161, 169, 169, 173, 173, 181, 181, 192, 192, 194, 194, 204, 204, 210, 210, 213, 213, 226, 226, 233, 233, 246, 246, 247, 247, 264, 265, 269, 269, 272, 272, 291, 291, 291, 292, 312, 312, 316, 316, 348, 349, 350, 350, 363, 363, 363, 363, 409, 409, 411, 411, 421, 421, 423, 423, 449, 450, 463, 464, 497, 497, 500, 500, 521, 521, 527, 527, 552, 552, 555, 555, 571, 571, 574, 574, 576, 576, 584, 584, 616, 616, 617, 618, 739, 740, 741, 741, 946, 946, 957, 957, 1036, 1036, 1037, 1037, 1051, 1051, 1060, 1060, 1062, 1062, 1076, 1076, 1086, 1087, 1096, 1097, 1118, 1118, 1130, 1130, 1211, 1211, 1217, 1217]}, "dispersion_cm-1": {"(ζ, 0, 0)": {"ζ = 0": [0, 0, 0, 76, 106, 111, 111, 117, 124, 132, 133, 144, 146, 151, 154, 157, 159, "…", 1152, 1174, 1179, 1220, 1231], "ζ = 1/4*": [50, 55, 87, 95, 113, 114, 117, 124, 127, 129, 131, 139, 139, 143, 146, "…", 1166, 1182, 1189, 1219, 1228], "ζ = 1/2": [91, 96, 97, 107, 109, 115, 118, 124, 124, 127, 129, 131, 132, 141, 150, "…", 1181, 1181, 1186, 1218, 1233]}, "(0, ζ, 0)": {"ζ = 0": [0, 0, 0, 76, 107, 111, 111, 116, 124, 132, 133, 144, 146, 151, 154, 157, 159, "…", 1152, 1179, 1200, 1231, 1240], "ζ = 1/4*": [34, 49, 71, 80, 99, 100, 114, 122, 126, 127, 132, 135, 143, 148, 154, "…", 1144, 1187, 1201, 1234, 1240], "ζ = 1/2": [65, 65, 91, 91, 95, 95, 117, 117, 127, 127, 139, 139, 142, 142, 146, 146, "…", 1133, 1198, 1198, 1239, 1239]}, "(0, 0, ζ)": {"ζ = 0": [0, 0, 0, 76, 106, 111, 111, 120, 124, 132, 133, 144, 146, 151, 154, 157, 159, "…", 1157, 1174, 1179, 1201, 1231], "ζ = 1/4*": [39, 40, 68, 88, 98, 106, 113, 123, 123, 131, 132, 142, 143, 151, 152, "…", 1159, 1174, 1177, 1205, 1226], "ζ = 1/2": [74, 74, 79, 79, 107, 107, 112, 112, 127, 127, 140, 140, 144, 144, 154, 154, 163, "…", 1160, 1175, 1175, 1215, 1215]}}, "density_of_states": {"bin_width_cm-1": 100, "percent_of_modes": [3, 18, 18, 9, 12, 12, 3, 3, 0, 3, 12, 4, 2]}, "mean_frequency_cm-1": 498, "mean_frequency_by_element_cm-1": {"Ni": 212, "P": 648, "O": 536}, "debye_temperature_of_the_mean_frequency_K": 955, "widest_gap_cm-1": 192, "branch_groups": [{"branches": 64, "range_cm-1": [0, 377], "kinetic_energy_percent": {"O": 53, "Ni": 36, "P": 12}}, {"branches": 12, "range_cm-1": [398, 471], "kinetic_energy_percent": {"O": 87}}, {"branches": 4, "range_cm-1": [490, 500], "kinetic_energy_percent": {"O": 82, "P": 15}}, {"branches": 20, "range_cm-1": [513, 631], "kinetic_energy_percent": {"O": 75, "P": 23}}, {"branches": 4, "range_cm-1": [730, 750], "kinetic_energy_percent": {"P": 52, "O": 48}}, {"branches": 4, "range_cm-1": [942, 1000], "kinetic_energy_percent": {"O": 83, "P": 17}}, {"branches": 24, "range_cm-1": [1023, 1240], "kinetic_energy_percent": {"O": 68, "P": 32}}], "zero_point_energy_meV_per_atom": 92.6, "vibrational_free_energy_meV_per_atom": {"50 K": 93, "100 K": 92, "200 K": 85, "298 K": 72, "600 K": 1, "1000 K": -144}, "vibrational_entropy_J_per_K_mol_atoms": {"50 K": 0.7, "100 K": 3.3, "200 K": 9.7, "298 K": 15.4, "600 K": 28.8, "1000 K": 40.3}, "isochoric_heat_capacity_J_per_K_mol_atoms": {"50 K": 1.9, "100 K": 6.2, "200 K": 12.4, "298 K": 16.2, "600 K": 21.5, "1000 K": 23.5}, "isochoric_specific_heat_at_298_K_J_per_g_K": 0.611, "mean_on_site_force_constant_N_per_m": {"Ni": 189, "P": 1012, "O": 375}, "rms_displacement_along_one_axis_at_298_K_Å": {"Ni": 0.071, "P": 0.062, "O": 0.086}, "rms_displacement_along_one_axis_at_0_K_Å": {"Ni": 0.04, "P": 0.038, "O": 0.056}, "rms_displacement_by_axis_at_298_K_Å": {"Ni": {"a": 0.068, "b": 0.067, "c": 0.076}, "P": {"a": 0.059, "b": 0.062, "c": 0.062}, "O": {"a": 0.084, "b": 0.081, "c": 0.089}}}, "structure": {"cell": {"a": 6.947, "b": 8.281, "c": 8.991, "beta": 113.72}, "sites": [["Ni", "4e", 0.1937, 0.0589, 0.322], ["Ni", "4e", 0.2696, 0.0744, 0.8911], ["P", "4e", 0.0297, 0.7251, 0.9659], ["P", "4e", 0.4395, 0.7294, 0.2563], ["O", "4e", 0.0243, 0.0883, 0.6581], ["O", "4e", 0.0523, 0.6116, 0.396], ["O", "4e", 0.1217, 0.2357, 0.4495], ["O", "4e", 0.2499, 0.6666, 0.0956], ["O", "4e", 0.3784, 0.2383, 0.2981], ["O", "4e", 0.3824, 0.6122, 0.8073], ["O", "4e", 0.4766, 0.5942, 0.3802]], "relaxed_in": "r²SCAN+U (U = 2.4 eV on Ni)", "starting_structure": "a calculated one from the Materials Project"}, "ground_state": {"method": "r²SCAN+U", "program": "dft", "energy_above_hull_meV_per_atom": 0, "magnetic_order": "ferrimagnetic", "kind_of_order_is_decided_in_this_method": false}, "notes_on_the_results": {"notes": ["The zone's boundary is listed only where a wave doubles the cell. The softest mode there has 43% of its kinetic energy on O, 36% on Ni and 22% on P. O moves furthest.", "The remaining notes are on the crystal's structure and ground state.", "The magnetic order is undecided, since the lowest states are too close to rank with confidence."]}, "run_times": {"this_property": ["r²SCAN+U single point, 1189 runs (spin-polarised): from 38 s (44 atoms, 32 k-points) to 4.3 min (88 atoms, 16 k-points) on 16 vCPUs, summing to 33 h.", "PBEsol+U single point, 2 runs (44 atoms, spin-polarised): 30 s (24 k-points) and 89 s (90 k-points) on 16 vCPUs (AMD EPYC).", "PBEsol+U relaxation (44 atoms, 24 k-points, spin-polarised, 6 steps): 55 s on 16 vCPUs (AMD EPYC).", "PBEsol+U single point with band energies, 3 runs (44 atoms, 90 k-points, spin-polarised): from 82 s (bands at 30 k-points) to 3.7 min (bands at 108 k-points) on 16 vCPUs (AMD EPYC), summing to 7.8 min.", "PBEsol+U DFPT permittivity and Born charges with their ground state (44 atoms, 24 k-points, further k-points of its own for the field's response, spin-polarised): 3.1 min on 16 vCPUs (AMD EPYC).", "phonopy, phonon spectrum and thermal properties from given force constants (44 atoms): 31 s on 4 vCPUs (AMD EPYC).", "phonopy, phonon density of states from given force constants (44 atoms): 10 s on 4 vCPUs (AMD EPYC).", "phonopy, phonon dispersion from given force constants (44 atoms): 2 s on 4 vCPUs (AMD EPYC).", "Together these used 535 vCPU-hours."]}}